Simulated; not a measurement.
{"step": "Si2Cl6* → 2 SiCl3*", "covered_by": "PF3*, 2 in the cell, or 1.8 a nm²", "face": "CoSi₂(111)", "about": "Part of a network of reactions for the thermal atomic layer deposition of CoSi2 on itself. The slab was cut from the crystal at rev-vdW-DF2's lattice (a = 5.349 Å), and is 10.7 Å thick, with its lowest 50% of atoms held and Si outermost. In rev-vdW-DF2 it had the lowest surface energy of 18 endings of 9 low-index faces that aren't polar, each in its smallest cell, at chemical potentials midway between those of the film's equilibria with its two neighbouring solids. In rev-vdW-DF2's tests of this slab with Cl, CO and an adatom, a finer k-mesh than the energies' moved an energy of adsorption by up to 0.02 eV (1.6%), a wider cell (where the site was the same) by 0.01 eV (1.2%), and more held layers by 0.09 eV (7.5%), where the percentages are of those energies' mean size.", "method": "Plane-wave PAW DFT in our DFT code. rev-vdW-DF2 made the structures and vibrations, from starts that learned potentials proposed, and r²SCAN+rVV10, optB88-vdW and RPBE are single points on those structures. optB88-vdW is close kin to rev-vdW-DF2, so their agreement shows little. RPBE has no dispersion, so it binds large fragments too weakly, to the slab and to each other. A star marks what is adsorbed. Energies are electronic, with no zero-point energy unless they say so. PET-MAD ran with D3 dispersion. The slab is Co36Si72, with its lowest 54 atoms held, in a cell of 1.12 nm² by 30 Å, with a dipole correction. Its k-mesh is 2×2 shifted for structures and 3×3 shifted for energies, which are extrapolated from a Gaussian smearing of 0.2 eV. Each energy had a search for lower electronic states. rev-vdW-DF2's also tested for a magnet, and the other methods have spin only where it found one. In a bond or a structure the slab's atoms are marked (s) and the layer's (l), and z is from the slab's highest atom under the layer alone. Atoms count as bonded within 1.22 times the sum of their covalent radii plus 0.1 Å, and hollows of different stacking aren't told apart. Wavenumbers are with the slab held still, so by the reduced mass the stretch of a bond to one of its atoms is too low, by up to about half where that atom is much the lighter. The layer is held still too, so the stretch of a heavy atom's bond to one of its light atoms can be several times too low. The layer's copies are spectators, and whatever the equation names is added to them. Every structure has that same count, which stay whole on the slab but are arranged anew, and its energy is taken against the layer alone, as its own search arranged it, which needn't be the lowest way. What is added can squeeze the spectators into the rest of a small cell, which can cost more than on a wide face at this coverage. Only a metal atom that is added, bare or in a complex, may bond to spectators, and not if one of its ligands is their like. Any other bond to one counts as another species, and so as another step. Whether such a layer would form, or last at a process's temperature, isn't tested here. Each reactant and product is at its lowest found, in a cell of its own with the whole layer. But Si2Cl6* was sought by landing the free molecule, so a lower form may lie behind a barrier. A path may pass through such a form, and the values still count from the given one.", "the_layer_alone_in_rev-vdW-DF2": {"copies_by_their_bonds": {"P to 1 Co": 2}}, "search": "The learned potential PET-MAD began 36 scans and 80 guesses with the bonds half made, and refined the lowest. DFT tried 2 of its lowest paths, and a lower one may exist. Moves between sites, of the spectators too, are taken to be faster than the step.", "known_errors": ["Against 15 barriers of small molecules on Ru, Rh, Ir and NiAl, derived from measurements (three are those of functionals that match molecular beams, one of them RPBE), the mean absolute error was 0.41 eV (46% of the mean size) in rev-vdW-DF2, 0.50 (55%) in r²SCAN+rVV10, 0.35 (39%) in optB88-vdW and 0.16 (18%) in RPBE. On average rev-vdW-DF2 put the 7 from the gas 0.56 eV (77%) too low, the 5 splittings on the surface 0.29 eV (31%) too low and the 3 recombinations 0.28 eV (22%) too high. In rev-vdW-DF2, 29 differences between them of over 0.2 eV (0.87 on average) were 58% off, and 86% had the right sign. So rev-vdW-DF2 missed our pass mark (0.2 eV and 25%, with differences under 50% off and 85% right in sign). RPBE met it. Trends between faces are barely tested. No measured case had a halogen, a precursor or a large ligand, or was on Mo or a silicide.", "That check is of clean faces. Among spectators only two values were checked, water's binding among O on Ru and CO's barrier to burning among O on Rh (with 0.44 of a layer, against the measured 0.5), and the mean absolute error was 0.18 eV (20% of the mean size) in rev-vdW-DF2, 0.33 (37%) in r²SCAN+rVV10, 0.18 (21%) in optB88-vdW and 0.27 (30%) in RPBE. These are too few for a pass.", "A lower arrangement may exist. A fragment that is no step's reactant has seldom had such a start.", "Of 161 random states and tops on covered faces, a search twice as long from another seed found one lower by over 0.1 eV for 29 (18%), by 1.12 eV at most, and only a higher one for 25. It found one for 1 of the 2 that had none.", "In 14 random cases with no spin in the narrower cells, VASP's r²SCAN+rVV10 gave the saddles' heights over their two ends within 0.008 eV of this program's on average (1.0% of their mean size), and 0.04 eV at worst."], "outcome": "On the lowest proposed path DFT couldn't converge this step's saddle, so the barrier is only an estimate, which may be too high or too low. The top is no stationary point: DFT relaxed it with its reacting coordinates held where PET-MAD's path was highest, and with springs on any other bond within the adsorbate that was about to part. Its distances from the slab were held too, as a first relaxation slid away from that point or was otherwise unsound. ", "in_rev-vdW-DF2": {"apart": {"Si2Cl6*": "it lies clear of the slab"}, "at_the_top": {"bonds_to_the_slab_Å": {"Cl3–Si(s)": [2.34], "Cl4–Si(s)": [2.27], "Si5–Si(s)": [2.47]}, "own_bonds_Å": {"Cl1–Si2": 2.12, "Si2–Cl3": 2.37, "Si2–Cl4": 2.37, "Si5–Cl6": 2.07, "Si5–Cl7": 2.11, "Si5–Cl8": 2.08}, "bader_charge_e": -0.91, "bader_charges_e": {"Cl1": -0.71, "Si2": 1.35, "Cl3": -0.65, "Cl4": -0.67, "Si5": 1.87, "Cl6": -0.71, "Cl7": -0.7, "Cl8": -0.7}, "work_function_eV": {"the_layer_alone": 5.28, "with_it": 5.54}, "wavenumbers_cm-1": "23i 33 42 62 76 82 89 95 102 105 111 122 155 162 173 197 202 259 287 295 447 463 478 522", "to_the_nearest_spectators_Å": ["Cl6–F(l) 2.95", "Cl8–P(l) 3.32"]}}, "notes": ["The clean face's top is no saddle.", "In RPBE the reactant lies above the free molecule at this structure, so barriers and rates from that state mean little there."], "run_times": ["a search for a fragment's layers with the learned potential PET-MAD (144 atoms): 6,274 s on 16 vCPUs (AMD EPYC).", "anneals by molecular dynamics, and relaxations with a learned potential, and not DFT (116 atoms): 152 s on one shared H100.", "relaxations with a learned potential, and not DFT (116 atoms): 1 s on one shared H100.", "rev-vdW-DF2 relaxation of a slab in our DFT code, 3 runs (116 atoms): 50 to 98 s each on 16 vCPUs (AMD EPYC).", "rev-vdW-DF2 single point on a slab in our DFT code, with a search for lower electronic states, 4 runs (116 to 124 atoms): 32 to 415 s each on 16 vCPUs (AMD EPYC).", "a search for a fragment's poses with the learned potential PET-MAD (116 atoms): 670 s on 16 vCPUs (AMD EPYC).", "a search for a step's saddles with the learned potential PET-MAD, 2 runs (116 to 124 atoms): 5,066 to 9,417 s each on 16 vCPUs (AMD EPYC).", "a search for a fragment's poses among spectators with the learned potential PET-MAD (124 atoms): 667 s on 16 vCPUs (AMD EPYC).", "rev-vdW-DF2 search for a saddle and its ends in our DFT code, with the learned potential PET-MAD choosing the steps (124 atoms): 5,002 s on 16 vCPUs (AMD EPYC).", "r²SCAN+rVV10 single point on a slab in our DFT code, with a search for lower electronic states, 2 runs (116 to 124 atoms): 220 to 388 s each on 16 vCPUs (AMD EPYC).", "optB88-vdW single point on a slab in our DFT code, with a search for lower electronic states, 2 runs (116 to 124 atoms): 61 to 85 s each on 16 vCPUs (AMD EPYC, Intel Xeon).", "RPBE single point on a slab in our DFT code, with a search for lower electronic states, 2 runs (116 to 124 atoms): 49 to 74 s each on 16 vCPUs (AMD EPYC).", "rev-vdW-DF2 relaxation of a held top in our DFT code, with the learned potential PET-MAD choosing the steps (124 atoms): 315 s on 16 vCPUs (Intel Xeon).", "rev-vdW-DF2 force constants of an adsorbate by finite differences in our DFT code, 2 runs (124 atoms): 371 to 467 s each on 16 vCPUs (AMD EPYC)."]}